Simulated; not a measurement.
{"formula": "FePaTcO6", "space_group": "P-31c", "property": "magnetic ground state among collinear orders", "method": {"name": "r²SCAN+U (U = 2.5 eV on Fe)", "program": "dft", "known_error": "On oxides and halides with a U in our tests, it told rightly whether a magnet has a net moment or is an antiferromagnet in 158 of 184, missed measured ordered moments by 0.3 μB on average, and gave an order to 10 of 11 that really have none."}, "notes": ["The moments are spins alone, and a site's is that within a sphere whose radius is about 0.4 of its atom's shortest bond. That holds only a third to three quarters of a 4d or 5d ion's spin.", "The values with spin–orbit coupling rest on a further run, with no atom moved and the spins started along c. All the others leave it out.", "Few compounds of Pa have been made, so a missing competing phase is likelier than usual."], "caution": "Some of these results are doubtful; see the notes after them.", "structure": {"cell": {"a": 5.349, "c": 8.702}, "sites": [["Fe", "2b", 0, 0, 0], ["Pa", "2c", "1/3", "2/3", 0.25], ["Tc", "2d", "2/3", "1/3", 0.25], ["O", "12i", 0.0251, 0.3419, 0.6261]], "relaxed_in": "r²SCAN+U (U = 2.5 eV on Fe)", "starting_structure": "a calculated one from the Alexandria database"}, "values": {"magnetic_order": "ferrimagnetic", "kind_of_order_is_decided_in_this_method": true, "net_moment_μB_per_formula_unit": 2.0, "magnetisation_T": 0.22, "site_moments_μB": {"Fe": 4.0, "Pa": -0.05, "Tc": -1.5}, "with_spin_orbit": {"sizes_of_spin_moments_μB": {"Fe": 3.99, "Tc": 1.5}, "net_spin_moment_μB_per_formula_unit": 2.0}, "without_it_on_the_same_k_points": {"sizes_of_spin_moments_μB": {"Fe": 4.0, "Tc": 1.5}, "net_spin_moment_μB_per_formula_unit": 2.0}, "list_of_orders": [{"order": "the ground state's order (spins opposed in all of the Fe–Tc pairs at 3.79 Å, none of the Fe–Fe pairs at 4.37 Å and none at 5.36 Å)", "energy_meV_per_magnetic_atom": -203}, {"order": "spins opposed in 2/3 of the Fe–Tc pairs at 3.79 Å, none of the Fe–Fe pairs at 4.37 Å and 2/3 at 5.36 Å", "energy_meV_per_magnetic_atom": -150}, {"order": "spins opposed in half of the Fe–Tc pairs at 3.79 Å, all of the Fe–Fe pairs at 4.37 Å and 2/3 at 5.36 Å", "energy_meV_per_magnetic_atom": -119}, {"order": "parallel spins", "energy_meV_per_magnetic_atom": 0}]}, "ground_state": {"method": "r²SCAN+U", "program": "dft", "energy_above_hull_meV_per_atom": 151}, "notes_on_the_results": {"notes": ["By their coarse meshes of k-points, the list's energies can be several meV off.", "Spins are opposed in all of the Fe–Tc pairs at 3.78 Å and in none of the Fe–Fe pairs at 4.35 Å.", "This is the lowest state found from nine collinear starts. The list's distances and energies, per Fe or Tc atom, are from rougher runs with fewer k-points, on the structure relaxed from parallel spins. With the two compared states relaxed and with the full k-points, this state lies 210 meV per Fe or Tc atom below parallel spins. The list leaves out further states, from −115 up.", "The crystal has moments on Tc, which has no U, and in our tests on such compounds the gap in r²SCAN+U was typically a third of HSE06's."]}}